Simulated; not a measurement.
{"step": "chain-C6* → CCCCC* + C*", "abbreviations": {"chain-C6": "a chain of bare carbon atoms, C6"}, "face": "Mo(110)", "about": "Part of a survey of atoms and small clusters of C, B, Si and P, some with N or O, which a precursor or co-reactant might leave in the thermal atomic layer deposition of Mo on itself. The slab was cut from the crystal at rev-vdW-DF2's lattice (a = 3.149 Å), and is 6.7 Å thick, with its lowest 50% of atoms held. In rev-vdW-DF2's tests of this slab with Cl, CO and an adatom, a finer k-mesh than the energies' moved an energy of adsorption by up to 0.03 eV (1.5%), a wider cell (where the site was the same) by 0.02 eV (0.8%), and more held layers by 0.02 eV (0.9%), where the percentages are of those energies' mean size. ", "method": "Plane-wave PAW DFT in our DFT code. rev-vdW-DF2 made the structures and vibrations, from starts that learned potentials proposed, and r²SCAN+rVV10, optB88-vdW and RPBE are single points on those structures. optB88-vdW is close kin to rev-vdW-DF2, so their agreement shows little, and RPBE has no dispersion, so it binds large fragments too weakly. A star marks what is adsorbed. Each fragment is alone in its cell on a clean face, where a film that grows is crowded and rough. Energies are electronic, with no zero-point energy unless they say so. The slab is Mo64, with its lowest 32 atoms held, in a cell of 1.12 nm² by 22.5 Å, with a dipole correction. Its k-mesh is 2×2 shifted for structures and 3×3 for energies, which are extrapolated from a Gaussian smearing of 0.2 eV. Each energy had a search for lower electronic states. rev-vdW-DF2's also tested for a magnet, and the other methods have spin only where it found one. Wavenumbers are with the slab held still, so by the reduced mass the stretch of a bond to one of its atoms is too low, by up to about half where that atom is much the lighter. Reactants and products are each at their lowest found, and apart, from runs that aren't among those timed here. Atoms count as bonded within 1.22 times the sum of their covalent radii plus 0.1 Å, and hollows of different stacking aren't told apart.", "search": "The learned potential PET-MAD began 18 scans and 40 guesses with the bonds half made, and refined the lowest, which it also tried at 24 other places. Another learned potential climbed from 32 copies of the lowest tops. DFT tried 1 of the lowest paths, and a lower one may exist. Moves between sites and conformers are taken to be faster than the step. One calculator jumped between all these structures, which is the likely cause of any warning on its trajectory's energy.", "known_errors": ["Against 15 barriers of small molecules on Ru, Rh, Ir and NiAl, derived from measurements (three are those of functionals that match molecular beams, one of them RPBE), the mean absolute error was 0.41 eV (46% of the mean size) in rev-vdW-DF2, 0.50 (55%) in r²SCAN+rVV10, 0.35 (39%) in optB88-vdW and 0.16 (18%) in RPBE. On average rev-vdW-DF2 put the 7 from the gas 0.56 eV (77%) too low, the 5 splittings on the surface 0.29 eV (31%) too low and the 3 recombinations 0.28 eV (22%) too high. In rev-vdW-DF2, 29 differences between them of over 0.2 eV (0.87 on average) were 58% off, and 86% had the right sign. So rev-vdW-DF2 missed our pass mark (0.2 eV and 25%, with differences under 50% off and 85% right in sign). RPBE met it. Trends between faces are barely tested. No measured case had a halogen, a precursor or a large ligand, or was on Mo or a silicide.", "No measured case had B, Si, P, a bare cluster or a C–C scission, and the error in an energy of formation grows with each atom.", "A random 162 steps were searched again on PET-MAD alone, about three times as hard and from another seed. In rev-vdW-DF2 its top was over 0.1 eV lower (about 14% of a typical barrier) in 24, and that much higher in 11. Only 10 of the lower ones were converged saddles that lead to the products, and those were at most 0.5 eV lower.", "As a test of the program alone, VASP made r²SCAN+rVV10 single points on the same structures for 1099 steps of smaller fragments without spin. Its barriers differed from our DFT code's by a mean 0.004 eV (0.6% of their mean size), and by at most 0.03."], "outcome": "The top is a saddle that was converged on DFT's forces, with a negative curvature along its mode. DFT relaxations from its two sides gave the structures before and after it. Those could stop at 0.05 eV/Å, so either may be a shelf and no true minimum.", "top_above_the_reactants_eV": {"rev-vdW-DF2": 1.5, "r²SCAN+rVV10": 1.62, "optB88-vdW": 1.52, "RPBE": 1.5, "range": "0.12 eV, 8% of their mean size (0.12 eV without RPBE)"}, "reaction_energy_eV": {"rev-vdW-DF2": -0.04, "r²SCAN+rVV10": -0.07, "optB88-vdW": -0.03, "RPBE": 0.03, "range": "0.10 eV, of values near zero (0.04 eV without RPBE)", "signs": "too near zero to tell"}, "rates": {"about": "By transition-state theory, at kT/h over the highest in free energy of the top and the two sides, with no tunnelling, diffusion or count of equivalent paths. Where two fragments meet, a constant is per site, and is to be multiplied by both coverages. The adsorbate's atoms vibrate harmonically on a rigid slab, with imaginary modes and those under 50 cm⁻¹ raised to that, which understates the entropy of what is loosely bound.", "°C": [200, 300, 400], "forward": {"rev-vdW-DF2_zero_point_change_to_the_top_eV": -0.09, "rev-vdW-DF2_prefactor_over_the_top_at_300_°C_per_s": "1.5e+13", "log10_rate_constant_per_s": {"rev-vdW-DF2": [-2.0, 0.8, 2.7], "r²SCAN+rVV10": [-3.2, -0.3, 1.8], "optB88-vdW": [-2.1, 0.6, 2.5], "RPBE": [-1.9, 0.8, 2.7], "range": [1.3, 1.1, 0.9], "range_without_RPBE": [1.2, 1.1, 0.9]}}, "backward": {"rev-vdW-DF2_zero_point_change_to_the_top_eV": -0.06, "rev-vdW-DF2_prefactor_over_the_top_at_300_°C_per_s": "1.2e+13", "log10_rate_constant_per_s": {"rev-vdW-DF2": [-2.8, 0.0, 2.0], "r²SCAN+rVV10": [-4.4, -1.3, 0.9], "optB88-vdW": [-2.9, -0.1, 1.9], "RPBE": [-2.0, 0.7, 2.6], "range": [2.4, 2.0, 1.7], "range_without_RPBE": [1.6, 1.3, 1.1]}}}, "in_rev-vdW-DF2": {"apart": {"chain-C6*": "C to 3 Mo (×6)", "C*": "C to 5 Mo", "CCCCC*": "C to 3 Mo (×5)"}, "along_the_path": {"before": {"eV_against_the_top_on_the_structures_mesh": -0.76, "parting_C5–C6_Å": 1.42, "bonded": "C to 3 Mo (×6)"}, "top": {"eV_against_the_top_on_the_structures_mesh": 0.0, "parting_C5–C6_Å": 1.94, "bonded": "C to 3 Mo (×5); C to 4 Mo"}, "after": {"eV_against_the_top_on_the_structures_mesh": -1.05, "parting_C5–C6_Å": 2.84, "bonded": "C to 3 Mo (×5); C to 5 Mo"}}, "at_the_top": {"bonds_to_the_slab_Å": {"C1–Mo(s)": [2.1, 2.17, 2.17], "C2–Mo(s)": [2.23, 2.29, 2.41], "C3–Mo(s)": [2.27, 2.3, 2.38], "C4–Mo(s)": [2.22, 2.31, 2.5], "C5–Mo(s)": [2.11, 2.18, 2.31], "C6–Mo(s)": [2.07, 2.07, 2.19, 2.38]}, "own_bonds_Å": {"C1–C2": 1.4, "C2–C3": 1.43, "C3–C4": 1.42, "C4–C5": 1.41}, "bader_charge_e": -3.42, "bader_charges_e": {"C1": -0.71, "C2": -0.44, "C3": -0.41, "C4": -0.39, "C5": -0.54, "C6": -0.94}, "work_function_eV": {"clean": 4.84, "with_it": 5.06}, "d_band_centre_of_the_bonded_atoms_when_clean_eV": -0.21, "largest_move_of_a_slab_atom_Å": 0.33, "wavenumbers_cm-1": "443i 264 299 310 347 368 405 426 445 488 493 523 529 557 717 1061 1257 1360", "structure_Å": "C1 0.00 0.00 1.41; C2 -0.01 1.39 1.58; C3 -0.95 2.46 1.60; C4 -1.00 3.88 1.64; C5 -2.00 4.86 1.48; C6 -3.87 4.54 1.09; Mo(s) -0.32 -1.67 0.19; Mo(s) -1.45 0.77 0.00; Mo(s) 1.56 0.68 0.07; Mo(s) 0.58 3.19 0.10; Mo(s) -2.41 3.29 0.03; Mo(s) -0.35 5.74 0.12; Mo(s) -2.98 6.12 0.10; Mo(s) -5.63 5.80 0.09; Mo(s) -5.02 3.14 0.07"}}, "run_times": ["a search for a fragment's poses with the learned potential PET-MAD (70 atoms): 261 s on 16 vCPUs (AMD EPYC).", "a search for a step's saddles with the learned potential PET-MAD (70 atoms): 279 s on 16 vCPUs (AMD EPYC).", "rev-vdW-DF2 search for a saddle and its ends in our DFT code, with the learned potential PET-MAD choosing the steps (70 atoms): 446 s on 16 vCPUs (Intel Xeon).", "rev-vdW-DF2 relaxation of a slab in our DFT code (64 atoms): 29 s on 16 vCPUs (AMD EPYC).", "rev-vdW-DF2 single point on a slab in our DFT code, with a search for lower electronic states, 3 runs (64 to 70 atoms): 19 to 338 s each on 16 vCPUs (AMD EPYC, Intel Xeon).", "r²SCAN+rVV10 single point on a slab in our DFT code, with a search for lower electronic states, 2 runs (64 to 70 atoms): 123 to 177 s each on 16 vCPUs (AMD EPYC).", "optB88-vdW single point on a slab in our DFT code, with a search for lower electronic states, 2 runs (64 to 70 atoms): 37 to 43 s each on 16 vCPUs (AMD EPYC).", "RPBE single point on a slab in our DFT code, with a search for lower electronic states, 2 runs (64 to 70 atoms): 32 to 38 s each on 16 vCPUs (AMD EPYC, Intel Xeon).", "searches for saddles and their ends with a learned potential, and not DFT (70 atoms): 14 s on one shared H100.", "rev-vdW-DF2 force constants of an adsorbate by finite differences in our DFT code (70 atoms): 482 s on 16 vCPUs (AMD EPYC)."]}